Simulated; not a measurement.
{"formula": "C5H9NO2", "space_group": "P2_12_12_1", "property": "effective masses", "method": {"name": "r²SCAN+rVV10 without spin–orbit coupling or phonons, as the bare bands' conductivity masses, averaged over each edge's carriers at 300 K", "program": "The DFT code and BoltzTraP2 26.3.1"}, "notes": ["A carrier's mass is the harmonic mean over directions.", "The distance to the next band is the least at one k-point, among the states within 0.1 eV of the edge.", "Values are capped at 50 mₑ. A heavier mass is only rough, and the interpolation's noise can make it far too light.", "Coordinates of k are in the reciprocal axes of the conventional cell.", "The remaining notes are on the crystal's structure and ground state.", "In a crystal of molecules, the gap in r²SCAN+rVV10 was typically 35 to 45% narrower than by G₀W₀ in our tests."], "values": {"electron_mass_mₑ": 5.6, "electron_masses_by_direction_mₑ": {"along b": 3.6, "along a": 5.0, "along c": 18}, "electron_density_of_states_mass_mₑ": 9.0, "effective_density_of_conduction_states_at_300_K_per_cm3": 6.8e+20, "conduction_bottom_at": "zone-boundary point k = (0.5, 0, 0.5)", "distance_to_the_next_conduction_band_eV": 0.0, "hole_mass_mₑ": 5.2, "hole_masses_by_direction_mₑ": {"along a": 2.0, "along b": 12, "along c": "over 50"}, "hole_density_of_states_mass_mₑ": 16, "effective_density_of_valence_states_at_300_K_per_cm3": 1.7e+21, "valence_top_at": "near k = (0.21, 0.01, 0.12)", "distance_to_the_next_valence_band_eV": 0.0}, "structure": {"cell": {"a": 5.252, "b": 8.796, "c": 11.253}, "sites": [["C", "4a", 0.1225, 0.014, 0.2799], ["C", "4a", 0.1449, 0.5582, 0.983], ["C", "4a", 0.1584, 0.5473, 0.1943], ["C", "4a", 0.2055, 0.5849, 0.5146], ["C", "4a", 0.1857, 0.6591, 0.0915], ["H", "4a", -0.0063, 0.0756, 1.0123], ["H", "4a", 0.0564, 0.0313, 0.5294], ["H", "4a", 0.0524, 0.7531, 0.0997], ["H", "4a", 0.0196, 0.5976, 0.6784], ["H", "4a", 0.1213, 0.2948, 0.5931], ["H", "4a", 0.2012, 0.3093, 0.1779], ["H", "4a", 0.2171, 0.3105, 0.9778], ["H", "4a", 0.2437, 0.4116, 0.7731], ["H", "4a", 0.2121, 0.6105, 0.901], ["O", "4a", 0.2072, 0.8867, 0.313], ["O", "4a", 0.2511, 0.8824, 0.7315], ["N", "4a", 0.2105, 0.592, 0.6486]], "relaxed_in": "r²SCAN+rVV10", "starting_structure": "a measured one from the Crystallography Open Database"}, "ground_state": {"method": "r²SCAN+rVV10", "program": "dft", "energy_above_hull_meV_per_atom": 113, "magnetic_order": "none"}, "notes_on_the_results": {"notes": ["Two bands meet at the conduction bottom, to within 5 meV.", "Holes, whose edge lies at a point near k = (0.21, 0.01, 0.12): 2.03 mₑ along a, 11.5 along b and 300 along c, with a harmonic mean of 5.16. Their density-of-states mass, with all bands and valleys, is 16.4 mₑ. Two bands meet at the edge, to within 5 meV."], "on_the_method": {"known_error": "We have no test on crystals of molecules or on bands as narrow as its electrons' and holes', whose masses depend strongly on the functional, and whose real carriers often hop as small polarons."}}, "run_times": {"this_property": ["r²SCAN+rVV10 single point with band energies, 6 runs (68 atoms, 24 k-points): from 12 s (bands at 2 k-points) to 97 s (bands at 320 k-points) on 16 vCPUs (AMD EPYC), summing to 5.4 min.", "BoltzTraP2, band interpolation and Boltzmann transport (68 atoms, 12 bands, 414 irreducible k-points): 4 s on 4 vCPUs (Intel Xeon).", "Together these used 87 vCPU-minutes."]}}